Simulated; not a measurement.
{"formula": "C6O3N6", "space_group": "P6_3/m", "property": "relaxed structure and formation energy", "method": {"name": "r²SCAN+rVV10", "program": "dft", "known_error": "On crystals of molecules or chains in our tests, it missed measured formation enthalpies by 0.07 eV per atom and volumes by 3% on average. Its competing phases and elements may have used any of our builds. Put on one zero, their energies agreed within 0.13 meV per atom in nine of ten, but about one magnetic run in fifty ended in another state."}, "notes": ["A learned potential took the relaxation's first steps, and DFT finished it. No distortion of lower symmetry was looked for, except any that an order of spins or orbitals brings, so the crystal may be unstable against one.", "The hull is built from a list of measured and predicted phases of these elements, in the same method. Most of those were relaxed by a learned potential and then loosely by DFT, which in a few left the potential's cell as it was.", "The cohesive energy is relative to free atoms, and not to free molecules.", "A label such as C1 counts that element's sites, in the structure's order.", "The formation energy is relative to graphite, O₂ molecules and N₂ molecules.", "In a crystal of molecules, the gap in r²SCAN+rVV10 was typically 35 to 45% narrower than by G₀W₀ in our tests."], "values": {"formation_energy_eV_per_atom": 0.073, "energy_above_hull_meV_per_atom": 507, "cohesive_energy_eV_per_atom": 5.5, "band_gap_eV": 2.57, "gap_is_direct": false, "least_direct_gap_eV": 2.59, "density_g_per_cm3": 1.79, "volume_Å3_per_atom": 12.64, "magnetic_order": "none", "dimensions_of_bonding": 0, "is_polar": false, "nearest_neighbours_Å": {"N–N": 1.12, "C–O": 1.23, "C–N": 1.31}, "neighbours": {"C1": "1 O at 1.23 Å and 2 C at 1.46 Å", "C2": "1 N at 1.31 Å and 2 C at 1.46 Å", "O": "1 C at 1.23 Å", "N1": "1 N at 1.12 Å and 1 C at 1.31 Å (N–N–C 180°)", "N2": "1 N at 1.12 Å"}, "lowest_mixture_of_other_formulas": [{"formula": "N2", "space_group": "P4_2/mnm", "share_of_atoms": 0.4, "formation_energy_eV_per_atom": -0.047, "structure_is_from": "the Materials Project"}, {"formula": "CO2", "space_group": "Pa-3", "share_of_atoms": 0.3, "formation_energy_eV_per_atom": -1.384, "structure_is_from": "the Materials Project"}, {"formula": "C", "share_of_atoms": 0.3}], "energy_above_that_mixture_meV_per_atom": 507}, "structure": {"cell": {"a": 9.053, "c": 5.342}, "sites": [["C", "6h", 0.1486, 0.5279, 0.25], ["C", "6h", 0.2044, 0.7095, 0.25], ["O", "6h", -0.0017, 0.4148, 0.25], ["N", "6h", 0.0835, 0.7497, 0.25], ["N", "6h", 0.2156, 0.1968, 0.25]], "relaxed_in": "r²SCAN+rVV10", "before_relaxation": {"source": "a measured one from the Crystallography Open Database", "space_group": "P6_3/m", "cell": {"a": 9.16, "c": 5.445}, "sites": [["C", "6h", 0.1517, 0.5281, 0.25], ["C", "6h", 0.2048, 0.7062, 0.25], ["O", "6h", 0.0038, 0.4145, 0.25], ["N", "6h", 0.083, 0.7452, 0.25], ["N", "6h", 0.2189, 0.203, 0.25]]}}, "measured": ["Measured at 143 K: a = 9.160 Å and c = 5.445 Å (Jones et al., Acta Crystallographica C, 1997; COD 2006222). The relaxed volume is 4.2% smaller. In the measured cell, the relaxed fractional coordinates put every atom within 0.06 Å of its measured place."], "notes_on_the_results": {"notes": ["The strongest bonds, judged by their lengths, form separate C₆O₃N₆ groups, and the shortest contact between those is O–N at 2.97 Å.", "Another structure of this formula, a measured one (COD 2013397) in space group P2_1/c, made of separate C₆O₃N₆ molecules whose atoms are bonded differently, lies 253 meV per atom above the crystal.", "No moments survive from a start with parallel spins.", "The band gap is indirect, from A to K. The least direct gap lies at K."]}, "run_times": {"relaxation_and_ground_state": ["The learned potential PET-MAD, first guess at the structure, which DFT may not use (30 atoms): 12 s on 4 vCPUs (Intel Xeon).", "r²SCAN+rVV10 single point (30 atoms, 45 k-points, spin-polarised): 8 s on 16 vCPUs (AMD EPYC).", "r²SCAN+rVV10 relaxation, 2 runs (30 atoms): 7 s (112 k-points, 2 steps) and 16 s (45 k-points, 11 steps) on 16 vCPUs (AMD EPYC).", "r²SCAN+rVV10 single point with band energies, 2 runs (30 atoms, 45 k-points): 8 s (bands at 54 k-points) and 15 s (bands at 46 k-points) on 16 vCPUs.", "Together these used 15 vCPU-minutes."]}}